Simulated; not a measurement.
{"formula": "LaYAl", "space_group": "I4mm", "property": "orbital make-up of the electronic states", "method": {"name": "r²SCAN, with Löwdin's projections of the states", "program": "our DFT code", "known_error": "In our tests on 61 crystals, our DFT code and VASP agreed within 0.05 eV on a centre and 1 point on a share nine times in ten, but another choice of orbitals often changes a share by 10 to 60% of itself, and typically moves a centre by 0.1 eV, or by 0.3 for an early metal's d and 0.7 for a metal's p."}, "notes": ["Our DFT code projects the states on free atoms' orbitals, made orthogonal by Löwdin's method, and our own script averages over energy, so counts and shares are approximate.", "A shell's centre is the mean energy of the middle 80% of its filled states, over all its element's atoms, and its marks are the means around their 10% and 90% points. Its count includes its share of the bonds, so a formally empty shell has one too.", "Energies are from the Fermi level, and states are counted down to −12 eV, or −17 for La 5d, Y 4d and Al 3p. A shell may have gaps between its marks, so its centre is a mean and needn't be a level. Weight in a distant band can pull a mark far out, and the centre too.", "Densities of states are of both spins, and are converged to about 5%, except beside narrow peaks and in dips. Those at the Fermi level are averaged over about 0.1 eV, so beside a steep edge they take in its tail.", "The rest of the states lies in shells that aren't named, such as most elements' outer s, or in no orbital, as between the atoms. Most metals' empty p shells aren't projected on, so their neighbours' counts and shares take in part of that weight.", "The d shells of La and Y are wide enough to take in part of the neighbours' states, so their weight in the filled states and at the Fermi level can be too high.", "The f shell of La is empty in the free atom, so its count is mixed in from other states, and its weight in the filled states and at the Fermi level depends much on the projection."], "values": {"filled_shells": {"La 5d": {"electrons_per_atom": 2.3, "centre_eV": -1.22, "lower_mark_eV": -3.8, "upper_mark_eV": -0.2}, "La 4f": {"electrons_per_atom": 0.1, "centre_eV": -0.76, "lower_mark_eV": -2.6, "upper_mark_eV": -0.1}, "Y 4d": {"electrons_per_atom": 2.0, "centre_eV": -1.2, "lower_mark_eV": -3.8, "upper_mark_eV": -0.2}, "Al 3p": {"electrons_per_atom": 2.1, "centre_eV": -1.71, "lower_mark_eV": -4.1, "upper_mark_eV": -0.4}}, "states_at_the_fermi_level_per_eV_per_atom": 0.71, "mean_states_per_eV_per_atom_in_ranges_from_the_fermi_level": {"−1.5 to 0 eV": 0.99, "−0.3 to 0 eV": 1.04, "0 to 0.3 eV": 0.85, "0 to 1.5 eV": 1.06}, "shares_at_the_fermi_level_percent": {"La 5d": 38, "Y 4d": 36, "Al 3p": 12, "La 4f": 5, "the rest": 9}, "states_at_the_fermi_level_per_eV_per_atom_of_its_element": {"La 5d": 0.81, "La 4f": 0.11, "Y 4d": 0.78, "Al 3p": 0.26}}, "structure": {"cell": {"a": 3.517, "c": 14.229}, "sites": [["La", "2a", 0, 0, 0], ["Y", "2a", 0, 0, 0.2851], ["Al", "2a", 0, 0, 0.6512]], "relaxed_in": "r²SCAN", "starting_structure": "a calculated one from the Alexandria database"}, "ground_state": {"method": "r²SCAN", "program": "our DFT code", "energy_above_hull_meV_per_atom": 95, "magnetic_order": "none"}, "notes_on_the_results": {"notes": ["Within 1.5 eV of the Fermi level the density of states, per eV and atom and averaged over about 0.1 eV, is highest (1.97) at +0.65 eV. It stays above half of that from +0.48 to +0.88 eV. Within 1.5 eV of the Fermi level it is lowest (0.50) at −0.80 eV."]}, "run_times": {"this_property": ["Our DFT code, r²SCAN single point with density of states (3 atoms, 10×10×10 k-mesh, 19×19×19 k-mesh for the density of states): 47 s on 4 vCPUs (Intel Xeon)."]}}